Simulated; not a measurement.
{"formula": "CoPdPt", "space_group": "Cmcm", "property": "plasma frequency and Fermi velocity", "method": {"name": "r²SCAN", "program": "The DFT code and BoltzTraP2 26.3.1", "known_error": "In our tests on 28 metals, its plasma frequencies missed the measured ones by 13% in the median and were mostly too high, most of all in the magnets Fe and FeSn, at 1.7 and 2.6 times the measured."}, "notes": ["BoltzTraP2 interpolated the bands from 432 irreducible k-points. The sums over the Fermi surface are at 300 K, without spin–orbit coupling. The plasma frequency is Drude's, unscreened. All electrons are taken to have one mean free path λ, which isn't calculated. Correlations that make electrons heavier are left out.", "These are the figures of the magnetic order that is given, and can change much with that order.", "The remaining notes are on the crystal's structure and ground state.", "r²SCAN can give a metal moments that are too large, or that the real one lacks, and can choose the wrong order."], "structure": {"cell": {"a": 2.701, "b": 15.324, "c": 4.022}, "sites": [["Co", "4c", 0, 0.0412, 0.25], ["Pd", "4c", 0, 0.2051, 0.25], ["Pt", "4c", 0, 0.3927, 0.25]], "relaxed_in": "r²SCAN", "starting_structure": "a calculated one from the Alexandria database"}, "values": {"plasma_frequency_eV": 5.35, "rms_fermi_velocity_1e5_m_per_s": 4.79, "resistivity_times_mean_free_path_1e-16_ohm_m2": 10.1, "lowest_plasma_frequency_eV": 4.53, "highest_plasma_frequency_eV": 6.63, "resistivity_times_mean_free_path_along_best_axis_1e-16_ohm_m2": 6.31, "resistivity_times_mean_free_path_along_worst_axis_1e-16_ohm_m2": 16.6, "spin_polarisation_of_current_percent": 37}, "ground_state": {"method": "r²SCAN", "program": "dft", "energy_above_hull_meV_per_atom": 0, "magnetic_order": "ferromagnetic"}, "notes_on_the_results": {"notes": ["The plasma frequency is 6.63 eV along a, 4.63 along b and 4.53 along c, with a root mean square of 5.35.", "The resistivity times λ is 6.31 × 10⁻¹⁶ Ω m² along a, 13.0 along c and 16.6 along b, with a harmonic mean of 10.1.", "The mean plasma frequency is 4.42 eV for the majority spin and 3.02 eV for the minority spin, which add in squares. In these sums the two spins have 0.12 and 0.54 states per eV and atom, with root-mean-square velocities of 9.12 and 2.99 × 10⁵ m/s. With one relaxation time, the current's spin polarisation is 37%, in favour of the majority spin."]}, "run_times": {"this_property": ["r²SCAN single point with band energies, 3 runs (6 atoms, 1,188 k-points, spin-polarised): from 17 s (bands at 186 k-points) to 22 s (bands at 320 k-points) on 16 vCPUs (AMD EPYC), summing to 60 s.", "BoltzTraP2, band interpolation and Boltzmann transport, 2 runs (6 atoms): 42 s (19 bands, 432 irreducible k-points) and 44 s (18 bands, 186 irreducible k-points) on 4 vCPUs (AMD EPYC).", "Together these used 22 vCPU-minutes."]}}